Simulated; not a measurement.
{"formula": "TlAuPuTe3", "space_group": "Cmcm", "property": "band gap", "method": {"name": "HSE06, without phonons or spin–orbit coupling", "program": "dft", "known_error": "In our tests HSE06 left no gap in two magnets that are measured to have one of about 1 eV or more."}, "notes": ["The calculation keeps the crystal's symmetry, so it could miss a gap that needs orbitals or charges to order, or atoms to pair.", "The remaining notes are on the crystal's structure and ground state.", "A partly filled 5f shell has several states in r²SCAN, and a calculation can end in one that is up to 0.1 eV per atom above the lowest, with another gap and another ranking of the magnetic orders.", "The ground state leaves out spin–orbit coupling, which may narrow or close its gap.", "r²SCAN+rVV10 can choose the wrong magnetic order, or give one to a crystal that really has none."], "caution": "Some of these results are doubtful; see the notes after them.", "values": {"band_gap_eV": 0.0}, "structure": {"cell": {"a": 4.327, "b": 15.393, "c": 11.06}, "sites": [["Tl", "4c", 0, 0.2364, 0.25], ["Au", "4c", 0, 0.5303, 0.25], ["Pu", "4a", 0, 0, 0], ["Te", "4c", 0, 0.9148, 0.25], ["Te", "8f", 0, 0.3624, 0.5515]], "relaxed_in": "r²SCAN+rVV10", "starting_structure": "a calculated one from the Alexandria database"}, "ground_state": {"method": "r²SCAN+rVV10", "program": "dft", "energy_above_hull_meV_per_atom": 9, "band_gap_eV": 0.15, "magnetic_order": "antiferromagnetic"}, "notes_on_the_results": {"notes": ["HSE06 closes the semilocal gap, though in our runs on magnetic salts it nearly always widened so narrow a gap, so its electrons may have settled in another state.", "The valence and conduction bands overlap, by at least 0.66 eV.", "HSE06's state is the lower of two that were found with the d or f orbitals filled differently, by 6 meV per atom.", "The remaining notes are on the crystal's structure and ground state.", "The ground state's moments on plutonium are the spins alone, without the orbital moments that spin–orbit coupling brings. The real moments on plutonium, and their order, may be quite different, or they may vanish."]}, "run_times": {"this_property": ["HSE06 single point with band energies, 3 runs (24 atoms, 12 k-points, bands at 7 k-points, spin-polarised): 64 min to 3.2 h each on 32 vCPUs, summing to 5.5 h.", "PBEsol+U single point, 3 runs (24 atoms, 4 k-points, spin-polarised): 24 s to 13 min each on 4 vCPUs (Intel Xeon), summing to 15 min.", "PBEsol+U search for the lowest filling of the orbitals (24 atoms, 4 k-points, spin-polarised, light settings): 23 min on 4 vCPUs (Intel Xeon).", "HSE06 single point with band energies, with its SCF unconverged, 2 runs (24 atoms, 12 k-points, bands at 7 k-points, spin-polarised): 7.8 to 22 min each on 32 vCPUs (Intel Xeon).", "Together these used 196 vCPU-hours."]}}